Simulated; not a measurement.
{"material": "amorphous Y₀.₈Si₀.₂O₁.₆ on GaN", "family": "amorphous insulators on GaN and silicon carbide", "design": {"channel": "GaN", "host": "Y", "guest": "Si", "share": 0.2, "nitrogen": 0}, "what": "one cell of amorphous Y₀.₈Si₀.₂O₁.₆", "formula": "Y32O64Si8", "method": "Quenched from the melt with the learned potential PET-MAD, which also gave the vibrations, and relaxed with its cell in r²SCAN (our DFT code). The gap with vibrations is from one snapshot, so its difference from the gap at rest is noisy. A gap is at Γ. It passes over one filled level for every 20 anions, and up to as many empty ones that are spread over fewer than ten atoms. The optical permittivity is from r²SCAN in VASP.", "check_against_measurements": {"summary": "Barriers for holes were compared with 18 photoemission values from three groups, mostly of simple oxides on GaN. A change of insulator within one group's values was 0.63 eV off, against 1.03 eV for predicting no change, but among the metal oxides alone it was hardly better than predicting no change. Barriers for electrons failed the same check (1.6 eV off, no better than no change), and oxynitrides, the interface's own dipole and the other properties are unchecked.", "properties": {"barrier for holes": {"bar": "missed, with an error in a change of 0.63 eV, where 0.5 was allowed and predicting no change gives 1.03", "least_change_taken_as_resolved": "0.65 eV"}}, "failed": {"barrier for electrons": "an error in a change of 1.63 eV, against a bar of 0.50 and 1.60 for predicting no change"}}, "known_limit": "Against 12 measured cases on GaN and SiC, ten of this method's conduction edges were within about 0.8 eV, as often high as low. MgO's was about 3 eV too low, and that of an oxide of Al and Ti 1.5 eV too high. So a change in the barrier for electrons between insulators was no better than predicting none.", "caveats": ["By our own rule, a cell is partly crystallised if its cations' strongest Bragg peak is over half a perfect crystal's. Glassy ones have 0.15 to 0.4 of it, and some lie between.", "The hybrid's gaps of these glasses can miss those of real films by about 2 eV either way. Silica's is 9.9 eV against a measured 8.9 (Afanas'ev and Stesmans, 2000), and MgO's barriers on GaN are 2.3 eV for holes and 0.1 for electrons, against a measured 1.2 and 2.8 (Supardan and colleagues, 2019)."], "quench_ps": 13.8, "partly_crystallised": false, "density_g_cm3": 4.591, "optical_permittivity_zz": 3.493, "gap_ev": {"r2scan": 4.328, "hse06": 5.32, "dielectric_dependent_pbe0": 6.387, "dielectric_dependent_pbe0_with_vibrations": 6.013}, "cations": {"Si": {"anions_around": 4.0, "median_bond_angstrom": 1.634}, "Y": {"anions_around": 6.406, "median_bond_angstrom": 2.303}}, "largest_force_left_ev_angstrom": 0.051, "structure_from_learned_potential": {"lattice_angstrom": [[11.386, 0.0, 0.0], [0.0, 11.386, 0.0], [0.0, 0.0, 11.386]], "sites_fractional": [["O", 0.4653, 0.7712, 0.8246], ["O", 0.0801, 0.8057, 0.101], ["O", 0.1182, 0.758, 0.3916], ["O", 0.0769, 0.5205, 0.8832], ["O", 0.6918, 0.7904, 0.014], ["O", 0.3688, 0.8027, 0.1361], ["Y", 0.5629, 0.7402, 0.1495], ["Y", 0.9394, 0.1857, 0.7668], ["Y", 0.7408, 0.6639, 0.3973], ["O", 0.5902, 0.0411, 0.9384], ["Y", 0.2907, 0.1185, 0.9409], ["O", 0.225, 0.1285, 0.4437], ["O", 0.5655, 0.272, 0.9604], ["Y", 0.0246, 0.6742, 0.545], ["Y", 0.1118, 0.3412, 0.971], ["O", 0.6138, 0.2004, 0.5776], ["Y", 0.3316, 0.7485, 0.9537], ["Y", 0.4877, 0.5324, 0.3747], ["O", 0.725, 0.5737, 0.7241], ["O", 0.9331, 0.6501, 0.7409], ["Si", 0.612, 0.0598, 0.5728], ["Y", 0.6492, 0.3967, 0.5914], ["Y", 0.9895, 0.7013, 0.9651], ["O", 0.6829, 0.9875, 0.471], ["O", 0.1523, 0.7285, 0.8574], ["O", 0.7023, 0.5084, 0.9854], ["Y", 0.8885, 0.9557, 0.4887], ["O", 0.9667, 0.8941, 0.8944], ["O", 0.7482, 0.7915, 0.7825], ["O", 0.3305, 0.8895, 0.3625], ["Si", 0.8024, 0.6941, 0.6967], ["O", 0.5197, 0.3557, 0.4303], ["O", 0.8225, 0.7378, 0.5627], ["O", 0.4812, 0.6174, 0.0088], ["Y", 0.0504, 0.9871, 0.0482], ["O", 0.7764, 0.3442, 0.4443], ["Si", 0.6925, 0.4779, 0.1242], ["O", 0.6316, 0.5563, 0.4984], ["O", 0.1637, 0.5999, 0.6616], ["Si", 0.5633, 0.1467, 0.0302], ["O", 0.8708, 0.0217, 0.0989], ["O", 0.7886, 0.3786, 0.1706], ["O", 0.0239, 0.2879, 0.1466], ["Y", 0.2765, 0.7068, 0.2956], ["Y", 0.4425, 0.9387, 0.7318], ["Y", 0.1222, 0.1747, 0.2825], ["Si", 0.1728, 0.5934, 0.8036], ["O", 0.2633, 0.392, 0.0883], ["O", 0.5673, 0.4112, 0.1631], ["O", 0.3462, 0.6281, 0.4586], ["Y", 0.1192, 0.912, 0.7593], ["O", 0.9992, 0.2855, 0.4042], ["Y", 0.4022, 0.2074, 0.4629], ["Y", 0.7402, 0.9947, 0.2414], ["O", 0.5527, 0.7136, 0.3387], ["O", 0.8086, 0.1553, 0.332], ["O", 0.8872, 0.1492, 0.5546], ["O", 0.0946, 0.0889, 0.6776], ["O", 0.2814, 0.9401, 0.8828], ["O", 0.5026, 0.7983, 0.5976], ["O", 0.3631, 0.5368, 0.2253], ["O", 0.4159, 0.1456, 0.7775], ["Y", 0.4402, 0.4291, 0.0048], ["Si", 0.3792, 0.285, 0.7495], ["O", 0.5005, 0.361, 0.7396], ["O", 0.7704, 0.3193, 0.7276], ["O", 0.6646, 0.1545, 0.1318], ["Y", 0.6229, 0.6652, 0.8811], ["O", 0.3026, 0.3138, 0.8703], ["Si", 0.8672, 0.2342, 0.4398], ["Y", 0.6334, 0.1971, 0.7927], ["O", 0.2718, 0.8604, 0.6439], ["Y", 0.6349, 0.2705, 0.2979], ["O", 0.4953, 0.1324, 0.319], ["O", 0.0957, 0.1458, 0.9269], ["O", 0.9273, 0.5986, 0.3847], ["O", 0.2075, 0.065, 0.1418], ["Y", 0.7628, 0.9387, 0.9102], ["O", 0.2615, 0.3278, 0.3134], ["O", 0.6407, 0.0144, 0.7053], ["Y", 0.849, 0.2211, 0.0605], ["O", 0.5696, 0.9196, 0.2234], ["Y", 0.3883, 0.9971, 0.2076], ["O", 0.0286, 0.0054, 0.3667], ["O", 0.9445, 0.6054, 0.1253], ["O", 0.6977, 0.5902, 0.213], ["O", 0.1436, 0.5257, 0.2516], ["O", 0.47, 0.0329, 0.5515], ["Y", 0.3619, 0.6836, 0.6391], ["Y", 0.959, 0.4558, 0.2511], ["Y", 0.1804, 0.9386, 0.4752], ["Y", 0.5114, 0.8749, 0.4304], ["O", 0.8267, 0.8404, 0.3283], ["Si", 0.2555, 0.4401, 0.2249], ["O", 0.4295, 0.1323, 0.0743], ["O", 0.0183, 0.3464, 0.6974], ["O", 0.0267, 0.8632, 0.5899], ["O", 0.3052, 0.2922, 0.6278], ["Y", 0.1236, 0.2464, 0.5737], ["Y", 0.9815, 0.747, 0.255], ["O", 0.3097, 0.573, 0.8363], ["Y", 0.8856, 0.4556, 0.7928], ["O", 0.8019, 0.1277, 0.8837], ["O", 0.9268, 0.3279, 0.9246]]}, "structure_after_r2scan": {"lattice_angstrom": [[11.391, -0.077, -0.146], [-0.077, 11.358, 0.043], [-0.146, 0.043, 11.448]], "sites_fractional": [["O", 0.4666, 0.7756, 0.8294], ["O", 0.0753, 0.8087, 0.0983], ["O", 0.1148, 0.761, 0.3862], ["O", 0.0806, 0.5198, 0.8794], ["O", 0.6892, 0.792, 0.0153], ["O", 0.3663, 0.8051, 0.136], ["Y", 0.5588, 0.739, 0.1513], ["Y", 0.9432, 0.1835, 0.7685], ["Y", 0.7401, 0.6604, 0.3949], ["O", 0.5918, 0.0409, 0.943], ["Y", 0.2909, 0.1199, 0.9391], ["O", 0.2279, 0.131, 0.4462], ["O", 0.5734, 0.2718, 0.9627], ["Y", 0.0193, 0.6793, 0.5387], ["Y", 0.1133, 0.3434, 0.9712], ["O", 0.6178, 0.1934, 0.5816], ["Y", 0.3315, 0.7504, 0.9528], ["Y", 0.4791, 0.5285, 0.3848], ["O", 0.7253, 0.5679, 0.7272], ["O", 0.9322, 0.6541, 0.7483], ["Si", 0.6168, 0.0523, 0.5819], ["Y", 0.6527, 0.3926, 0.5916], ["Y", 0.9872, 0.7043, 0.9586], ["O", 0.6866, 0.9786, 0.4855], ["O", 0.1511, 0.73, 0.8569], ["O", 0.6756, 0.503, 0.9923], ["Y", 0.8913, 0.9631, 0.4795], ["O", 0.9658, 0.8989, 0.8895], ["O", 0.7457, 0.7869, 0.7826], ["O", 0.3324, 0.8897, 0.3637], ["Si", 0.8002, 0.69, 0.6991], ["O", 0.5191, 0.3503, 0.436], ["O", 0.8215, 0.7281, 0.5641], ["O", 0.4739, 0.6201, 0.0094], ["Y", 0.0497, 0.9906, 0.0455], ["O", 0.7751, 0.3384, 0.4439], ["Si", 0.6868, 0.476, 0.1308], ["O", 0.6347, 0.5515, 0.4965], ["O", 0.153, 0.6053, 0.6582], ["Si", 0.5651, 0.1463, 0.032], ["O", 0.8723, 0.0255, 0.0959], ["O", 0.7875, 0.3792, 0.1704], ["O", 0.0233, 0.2891, 0.1438], ["Y", 0.2743, 0.7092, 0.2942], ["Y", 0.4396, 0.9385, 0.7342], ["Y", 0.1258, 0.1788, 0.281], ["Si", 0.1704, 0.5971, 0.799], ["O", 0.2668, 0.3997, 0.0849], ["O", 0.5641, 0.4078, 0.1748], ["O", 0.34, 0.6278, 0.4606], ["Y", 0.1179, 0.9116, 0.7555], ["O", 0.9984, 0.2886, 0.3999], ["Y", 0.4084, 0.1992, 0.4757], ["Y", 0.743, 0.9914, 0.2317], ["O", 0.5497, 0.7085, 0.3399], ["O", 0.8079, 0.1447, 0.3394], ["O", 0.8986, 0.1521, 0.5548], ["O", 0.0986, 0.0902, 0.6832], ["O", 0.2808, 0.942, 0.8808], ["O", 0.5, 0.7946, 0.6017], ["O", 0.364, 0.544, 0.2286], ["O", 0.4173, 0.1452, 0.7778], ["Y", 0.4487, 0.4285, 0.0069], ["Si", 0.3828, 0.2853, 0.7506], ["O", 0.5062, 0.3583, 0.7365], ["O", 0.7765, 0.3153, 0.7256], ["O", 0.6647, 0.154, 0.1372], ["Y", 0.6199, 0.6641, 0.8834], ["O", 0.3118, 0.3157, 0.8713], ["Si", 0.8695, 0.2334, 0.4387], ["Y", 0.6362, 0.1977, 0.7954], ["O", 0.2693, 0.8617, 0.6431], ["Y", 0.6312, 0.2652, 0.304], ["O", 0.4913, 0.1291, 0.325], ["O", 0.097, 0.1506, 0.9264], ["O", 0.9264, 0.5969, 0.3783], ["O", 0.2087, 0.0692, 0.1411], ["Y", 0.7587, 0.9385, 0.9042], ["O", 0.2558, 0.3363, 0.309], ["O", 0.6428, 0.0111, 0.7166], ["Y", 0.8467, 0.2252, 0.0571], ["O", 0.5697, 0.9178, 0.2277], ["Y", 0.3887, 0.998, 0.2092], ["O", 0.0326, 0.0138, 0.3629], ["O", 0.9403, 0.6044, 0.1156], ["O", 0.6993, 0.5924, 0.2116], ["O", 0.1435, 0.5338, 0.2396], ["O", 0.4744, 0.0256, 0.5559], ["Y", 0.356, 0.6844, 0.6394], ["Y", 0.9609, 0.456, 0.2456], ["Y", 0.1823, 0.9387, 0.4713], ["Y", 0.5148, 0.8698, 0.4337], ["O", 0.8284, 0.8403, 0.3263], ["Si", 0.2552, 0.4475, 0.2196], ["O", 0.4315, 0.1328, 0.0738], ["O", 0.0244, 0.3432, 0.6982], ["O", 0.0258, 0.8679, 0.5826], ["O", 0.3053, 0.2918, 0.6298], ["Y", 0.1229, 0.2437, 0.5728], ["Y", 0.9769, 0.7443, 0.2474], ["O", 0.3096, 0.5804, 0.8232], ["Y", 0.8958, 0.4535, 0.7839], ["O", 0.8038, 0.1291, 0.8845], ["O", 0.9274, 0.3322, 0.9236]]}, "run_times": ["r²SCAN and HSE06 on the channel's crystal in our DFT code (4 atoms): 11 s on 16 vCPUs (Intel Xeon).", "melt, quench and vibrations of the glass with PET-MAD, 6 runs (104 atoms): 2,905 to 3,006 s each on 4 vCPUs (AMD EPYC).", "r²SCAN relaxation of the glass in our DFT code, 6 runs (104 atoms): 149 to 583 s each on 16 vCPUs (AMD EPYC, Intel Xeon).", "levels of the glass in our DFT code, once with HSE06 and twice with dielectric-dependent PBE0, 6 runs (104 atoms): 224 to 432 s each on 16 vCPUs (AMD EPYC, Intel Xeon).", "melt and quench of the insulator on the channel with PET-MAD, 10 runs (281 atoms): 1,035 to 2,093 s each on 16 vCPUs (AMD EPYC).", "r²SCAN relaxation of the stack in our DFT code, 10 runs (371 atoms): 319 to 1,442 s each on 16 vCPUs (AMD EPYC, Intel Xeon)."]}